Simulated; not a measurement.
{"material": "amorphous Co₈₂Ta₁₈", "nominal_atomic_percent": {"Co": 82.0, "Ta": 18.0}, "how_its_cells_were_made": "The learned potential PET-OMat-S 1.0 cooled 4 melts of about 100 atoms (starting temperature 1800 to 2000 K) at 14 to 140 K/ps, with its pressure corrected to DFT's, to 45% of their starting temperature, and then to 300 K in a few ps. VASP, in r²SCAN at one k-point, with collinear spin from a ferromagnetic start, then relaxed each glass's atoms and volume at 0 K. So fast a quench leaves more disorder than a real glass has, and the composition may really crystallise or unmix.", "cell": "Number 2 of 4. One cell's values scatter about the glass's.", "atoms_in_the_cell": {"Co": 82, "Ta": 18}, "structure": {"method": "A learned potential's quench, relaxed in r²SCAN by VASP.", "cubic_cell_side_angstrom": 10.658, "positions_angstrom": {"Co": [[7.92, 8.53, 6.08], [8.44, 4.95, 9.91], [8.74, 9.76, 2.22], [3.49, 2.78, 2.66], [1.74, 9.45, 2.2], [7.35, 3.13, 8.73], [2.12, 6.6, 5.26], [3.34, 9.1, 4.98], [2.61, 4.58, 6.61], [5.04, 2.18, 8.5], [6.53, 9.67, 1.38], [1.67, 1.8, 9.67], [9.41, 8.25, 4.31], [4.06, 4.84, 4.57], [9.79, 3.89, 4.22], [1.34, 7.77, 0.43], [6.42, 10.42, 7.8], [9.31, 9.58, 7.77], [9.28, 5.41, 1.44], [7.87, 3.63, 2.85], [2.57, 2.08, 7.39], [5.89, 5.01, 3.27], [7.18, 4.24, 5.2], [10.65, 6.24, 4.04], [6.52, 0.16, 5.1], [2.87, 8.29, 9.23], [5.81, 7.29, 1.59], [4.06, 2.49, 0.21], [5.8, 3.1, 1.65], [3.12, 2.54, 5.01], [7.05, 8.6, 3.64], [7.19, 6.91, 10.04], [10.44, 7.71, 2.25], [0.96, 5.6, 1.69], [6.86, 5.26, 1.11], [2.6, 0.95, 1.25], [0.33, 1.03, 1.11], [2.29, 7.13, 2.75], [10.41, 0.16, 9.49], [1.78, 10.45, 8.01], [10.5, 7.51, 6.44], [1.19, 1.98, 3.29], [8.19, 7.7, 1.39], [5.75, 4.19, 10.0], [8.8, 5.94, 5.89], [3.1, 0.45, 3.58], [8.48, 0.54, 6.47], [7.1, 1.05, 2.54], [8.77, 7.33, 8.18], [0.09, 10.41, 3.4], [5.11, 9.85, 3.43], [10.37, 3.44, 1.8], [8.35, 1.09, 8.68], [10.26, 9.34, 0.62], [5.56, 8.82, 5.72], [0.85, 3.62, 8.05], [8.58, 10.41, 4.33], [1.72, 10.02, 10.46], [1.84, 3.36, 0.94], [9.83, 6.97, 10.33], [0.07, 1.32, 7.45], [1.13, 8.52, 4.38], [10.51, 9.87, 5.87], [6.71, 2.07, 6.7], [1.97, 8.55, 6.81], [0.98, 2.9, 5.78], [9.36, 1.63, 2.73], [4.8, 0.82, 1.83], [0.43, 4.9, 10.2], [0.35, 8.53, 8.94], [6.32, 7.91, 7.86], [8.69, 0.72, 0.53], [8.01, 2.1, 4.65], [7.96, 3.04, 0.67], [6.31, 6.47, 5.48], [10.19, 1.43, 4.99], [2.54, 5.99, 10.59], [4.21, 9.15, 7.6], [0.35, 5.09, 6.06], [1.77, 0.48, 5.54], [5.46, 9.1, 9.84], [9.84, 5.33, 8.1]], "Ta": [[6.36, 1.19, 10.45], [7.0, 5.5, 7.77], [5.55, 2.38, 4.11], [3.18, 3.97, 9.14], [4.06, 5.05, 1.54], [9.95, 2.74, 9.81], [4.57, 7.22, 3.78], [4.37, 0.68, 6.34], [4.15, 6.72, 6.8], [1.79, 4.44, 3.72], [3.81, 0.31, 9.4], [9.06, 3.28, 6.79], [7.97, 6.22, 3.48], [1.51, 6.3, 8.21], [7.99, 9.28, 9.9], [3.91, 8.89, 1.06], [4.73, 6.61, 9.67], [4.91, 3.8, 6.68]]}}, "density": {"method": "The volume that VASP's r²SCAN gave after the learned potential's quench.", "known_error": "Against 31 measured amorphous metals it was 3% high on average, and its root-mean-square error in a change was 9%.", "g_per_cm3": 11.1}}